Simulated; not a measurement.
{"step": "a step that breaks N194–H197 and forms Ge121–H197, which the search gave in place of Ge–Ge + NH₃ → Ge–NH₂ + H–Ge", "site": "a vacancy of O", "place": "0.6 Å into the amorphous GeO₂ from interface 1, Ge(001) under GeO₂", "stack": "GeO₂ on Ge(001)", "model": "The clean cell has 193 atoms and is 11.4 × 11.4 Å in the plane. It repeats 18 Å of Ge and 11 Å of amorphous GeO₂, with no vacuum. In the plane the Ge has r²SCAN's lattice constant (a = 5.677 Å). The film is one small, fully bonded network of about 3.6 g/cm³, which stands in for the glass. The channel's atoms with one, two and three bonds to O number 4, 4 and 0 at interface 1, and 1, 4 and 3 at interface 2. The cell is one of 48 networks that were annealed by switching bonds under a model of springs, with six H atoms on chosen sorts of site. The learned potential PET-MAD relaxed the lowest, and r²SCAN chose among eight for a low energy, a clean gap, a small field in the channel and a usual density. The cell was aged until 47 anneals and pushes with PET-MAD proposed nothing that r²SCAN put 0.01 eV lower. r²SCAN then relaxed its atoms and its period. A real interface has many local structures, and this is only one.", "method": "Plane-wave PAW DFT in our DFT code, with waves that fade out about a cutoff of 510 eV and end at 561, the one k-point (¼, ¼, ¼) and 0.01 eV of Gaussian smearing. A model of springs sketched routes for this step, with its possible partners and the sides from which they meet. PET-MAD and another learned potential followed those, and proposed 6 routes. The meta-GGA r²SCAN took a single point at each one's top, and relaxed the ends of each, with all atoms free in a fixed lattice. It ran a climbing-image nudged elastic band of five inner images on 2 of them, and the one with about the lowest top is given, with a preference for the named bonds and for low ends. The screened hybrid HSE06 then relaxed that route's ends and band again. The values in the double range-separated hybrid HISS are single points on HSE06's structures. The values in r²SCAN+rVV10 and the GGA RPBE are single points on r²SCAN's structures. The periodic images of each stage's fitted dipole are removed by this study's own model of layered dielectrics. Every functional's start, top and end were solved with a search for lower electronic states. This is one step at one site of one model, and another mechanism can be lower. The energies have no vibrations, tunnelling or temperature.", "known_errors": "Against 10 measured activation energies of H₂'s reaction with dangling bonds and of the H's loss, with zero-point terms, HSE06 was 0.35 eV off on average (16% of their size). That missed our marks, but beat predicting no change between like cases. The others' mean misses were: HISS 0.36 eV (17%), r²SCAN 0.39 eV (18%). At the Si and Ge of a channel, its barriers counted from H₂ in the gas were on average 0.33 eV too low (21%), and its energies to free an H atom 0.48 eV too high (18%). Some of the measured barriers count from H₂ dissolved in the oxide, which could move that first error by 0.1 eV (6%) either way. Those are all in Si, SiGe, SiC or SiO₂, and no other material's, passivant's or step's energy was checked. In 162 cases drawn at random, a wider search from another seed found a top over 0.1 eV lower in r²SCAN for 11, by up to 1.05 eV (65% of its barrier). In 124 cases, VASP's r²SCAN barrier on the same structures differed by 0.01 eV on average (0.9%). A site alone was relaxed once from the clean stack's structure, with no search for lower forms. ", "notes": ["The path was begun for the named step, so a more direct one between these ends can be much lower.", "In HSE06 and r²SCAN the step between the relaxed ends differs from its name, as Ge95–Ge121 is parted at both ends and Ge95–N194 is bonded at both ends.", "In HSE06 and r²SCAN the program warned that an end may lie above its minimum, which would make the barrier from it too low.", "In HSE06 the path dips at least 0.07 eV under its start on that side of the top, so the barrier from that dip is higher.", "In r²SCAN the path dips at least 0.06 eV under its start on that side of the top, so the barrier from that dip is higher."], "conventions": "The reaction energy is the end's less the start's. Each is this route's own local minimum, with the reactants or the products side by side, and their lowest form can lie well under it. Atoms keep their numbers in the clean stack, but for added ones and the site's own H, which follow those, and z runs across the layers. Each near atom is given in one periodic image, so a bond may cross the cell's edge. An IAO charge is an atom's charge in our DFT code's intrinsic atomic orbitals.", "bonds_in_HSE06": {"broken": ["N194–H197"], "formed": ["Ge121–H197"]}, "barrier_eV": {"HSE06": 0.38, "HISS": 0.36, "r²SCAN": 0.37, "r²SCAN+rVV10": 0.39, "RPBE": 0.42}, "reverse_barrier_eV": {"HSE06": 0.35, "HISS": 0.48, "r²SCAN": 0.33, "r²SCAN+rVV10": 0.34, "RPBE": 0.23}, "reaction_energy_eV": {"HSE06": 0.03, "HISS": -0.12, "r²SCAN": 0.03, "r²SCAN+rVV10": 0.05, "RPBE": 0.18}, "eV over the neutral site alone and NH₃ in the gas": {"start": {"HSE06": -0.32, "HISS": -0.32, "r²SCAN": -0.6, "r²SCAN+rVV10": -0.87, "RPBE": 0.26}, "top": {"HSE06": 0.06, "HISS": 0.04, "r²SCAN": -0.23, "r²SCAN+rVV10": -0.48, "RPBE": 0.68}, "end": {"HSE06": -0.29, "HISS": -0.44, "r²SCAN": -0.57, "r²SCAN+rVV10": -0.82, "RPBE": 0.45}}, "agreement_of_the_functionals": {"spread_of_the_barrier": "0.06 eV, or 16% of HSE06's barrier", "all_give_the_reaction_energy_one_sign": false}, "paths": {"HSE06": {"distance_along_it_angstrom": [0.0, 0.97, 1.86, 2.56, 3.3, 4.32, 5.4], "uncorrected_energy_eV": [0.0, 0.07, -0.01, -0.07, 0.36, 0.11, 0.0], "lengths_angstrom": {"Ge95–Ge121": [4.53, 4.57, 4.63, 4.68, 4.64, 4.68, 4.37], "Ge95–N194": [1.99, 1.99, 1.96, 1.94, 1.86, 1.82, 1.85], "Ge121–H197": [3.02, 2.42, 2.19, 2.17, 1.67, 1.49, 1.51], "N194–H197": [1.04, 1.03, 1.04, 1.05, 1.46, 2.32, 2.68]}}, "r²SCAN": {"distance_along_it_angstrom": [0.0, 1.16, 2.39, 3.32, 4.09, 5.02, 5.79], "uncorrected_energy_eV": [0.0, 0.06, -0.06, 0.34, 0.19, 0.04, 0.01], "lengths_angstrom": {"Ge95–Ge121": [4.52, 4.59, 4.66, 4.65, 4.72, 4.5, 4.21], "Ge95–N194": [2.0, 1.98, 1.94, 1.87, 1.82, 1.84, 1.88], "Ge121–H197": [3.01, 2.34, 2.16, 1.65, 1.5, 1.5, 1.52], "N194–H197": [1.04, 1.03, 1.05, 1.49, 2.17, 2.65, 2.73]}}}, "hydrogen's_vibrations_in_r²SCAN": {"moving_atoms_with_all_others_held": ["H197"], "harmonic_modes_per_cm": {"start": [1141, 1254, 2933], "top": ["243i", 1109, 1273], "end": [722, 906, 2117]}, "zero_point_energy_to_add_eV": {"barrier": {"H": -0.183, "D": -0.129}, "reverse_barrier": {"H": -0.084, "D": -0.06}, "reaction_energy": {"H": -0.098, "D": -0.069}}}, "rates": {"about": "Estimates as (kT/h) exp(−barrier/kT), with any zero-point term above, and with no entropy or tunnelling. They are for atoms that already lie as at that end, so the supply of a reactant isn't in them. A barrier under 0.15 eV has none, nor has a path with no top between its ends, or an end that is held or that lies over a dip. The isotope ratio is from the harmonic partition functions of the modes above. An error of 0.1 eV is a factor of 18 at 125 °C, and of 6 at 400 °C.", "forward at 125 °C": {"log10_per_second": {"HSE06": 10.4, "HISS": 10.7, "r²SCAN": 10.6, "r²SCAN+rVV10": 10.3, "RPBE": 9.9}, "spread_in_decades": 0.8, "rate_over_that_with_D_for_every_moving_H": 4.7}, "forward at 400 °C": {"log10_per_second": {"HSE06": 11.7, "HISS": 11.8, "r²SCAN": 11.7, "r²SCAN+rVV10": 11.6, "RPBE": 11.4}, "spread_in_decades": 0.4, "rate_over_that_with_D_for_every_moving_H": 2.5}, "reverse at 125 °C": {"log10_per_second": {"HSE06": 9.6, "HISS": 7.9, "r²SCAN": 9.8, "r²SCAN+rVV10": 9.7}, "spread_in_decades": 1.9, "rate_over_that_with_D_for_every_moving_H": 2.3}, "reverse at 400 °C": {"log10_per_second": {"HSE06": 11.2, "HISS": 10.2, "r²SCAN": 11.3, "r²SCAN+rVV10": 11.2}, "spread_in_decades": 1.1, "rate_over_that_with_D_for_every_moving_H": 1.8}}, "electrons_in_HSE06": {"gap of Ge, eV": 0.67, "start": {"iao_charges": {"N194": -0.69, "H195": 0.33, "H196": 0.33, "H197": 0.34, "Ge121": 0.81, "Ge95": 0.77}, "localised orbitals over the valence edge of Ge": [{"eV": -1.01, "spin": "both", "filling": 1.0, "largest_shares": {"Ge121": 0.2, "O183": 0.08, "O185": 0.04, "O167": 0.04}}, {"eV": -0.94, "spin": "both", "filling": 1.0, "largest_shares": {"Ge121": 0.18, "O183": 0.09, "O167": 0.04, "O185": 0.04}}]}, "top": {"iao_charges": {"N194": -0.79, "H195": 0.31, "H196": 0.32, "H197": 0.07, "Ge121": 1.14, "Ge95": 0.81}}, "end": {"iao_charges": {"N194": -0.88, "H195": 0.3, "H196": 0.31, "H197": -0.07, "Ge121": 1.34, "Ge95": 0.84}}}, "ends_in_HSE06": {"start": [{"atom": "N194", "bonds_angstrom": {"H195": 1.022, "H196": 1.025, "H197": 1.041, "Ge95": 1.987}, "bond_angles_degrees": [104.9, 106.6, 108.4, 109.6, 110.0, 116.7]}, {"atom": "H195", "bonds_angstrom": {"N194": 1.022}}, {"atom": "H196", "bonds_angstrom": {"N194": 1.025}}, {"atom": "H197", "bonds_angstrom": {"N194": 1.041}}, {"atom": "Ge121", "bonds_angstrom": {"O183": 1.858, "O185": 1.885, "O186": 2.075}, "bond_angles_degrees": [88.1, 94.4, 98.8]}, {"atom": "Ge95", "bonds_angstrom": {"O170": 1.764, "N194": 1.987, "Ge85": 2.403, "Ge84": 2.434}, "bond_angles_degrees": [94.6, 105.2, 106.4, 108.9, 115.8, 124.4]}], "end": [{"atom": "N194", "bonds_angstrom": {"H195": 1.018, "H196": 1.018, "Ge95": 1.849}, "bond_angles_degrees": [107.9, 109.6, 111.1]}, {"atom": "H195", "bonds_angstrom": {"N194": 1.018}}, {"atom": "H196", "bonds_angstrom": {"N194": 1.018}}, {"atom": "H197", "bonds_angstrom": {"Ge121": 1.51}}, {"atom": "Ge121", "bonds_angstrom": {"H197": 1.51, "O183": 1.779, "O185": 1.787, "O186": 1.906, "O167": 2.189}}, {"atom": "Ge95", "bonds_angstrom": {"O170": 1.774, "N194": 1.849, "Ge84": 2.421, "Ge85": 2.435}, "bond_angles_degrees": [103.9, 105.9, 107.6, 109.0, 113.0, 116.7]}]}, "near_atoms_in_HSE06_angstrom": {"start": {"H197": [0.97, -1.47, -0.47], "N194": [1.09, -0.94, -1.36], "Ge121": [0.04, 0.91, 1.13], "H196": [2.01, -1.22, -1.71], "H195": [1.15, 0.06, -1.16], "O167": [0.12, -0.96, 2.65], "O183": [-0.3, 2.62, 0.5], "O185": [1.86, 1.11, 1.56], "Ge95": [-0.28, -1.51, -2.68], "O164": [1.08, -2.67, 0.73], "Ge119": [-0.21, -2.48, 1.96], "O150": [2.37, 1.73, -1.05], "O144": [-1.76, -2.57, 1.17], "O186": [-0.41, 1.38, 3.1], "O170": [-1.35, -2.6, -1.8], "Ge97": [-1.35, 3.14, -0.78], "Ge122": [3.1, 1.72, 0.57], "Ge92": [-3.04, 1.6, -1.82], "Ge84": [-1.7, 0.26, -3.56], "O145": [-4.01, 0.59, -0.66], "Ge125": [0.12, -0.08, 4.24], "Ge96": [3.16, 2.15, -2.59], "Ge127": [2.45, -3.78, 0.63], "Ge124": [-1.5, 2.56, 3.86], "Ge85": [1.24, -2.81, -4.0], "O172": [-2.42, 3.42, 2.65], "O165": [3.74, -2.44, -2.11], "Ge90": [-2.64, -3.75, -2.25], "O182": [2.31, -4.49, -0.95], "Ge94": [2.86, -3.92, -2.53], "Ge88": [4.17, 0.21, -3.72], "Ge80": [2.71, -1.21, -5.15], "Ge91": [5.24, -1.5, -2.34]}, "top, those over 0.1 Å from the start": {"H197": [0.0, 0.0, 0.0], "N194": [0.55, -0.7, -1.15], "Ge121": [0.17, 1.07, 1.27], "H196": [1.04, -1.43, -0.63], "H195": [1.23, 0.0, -1.44], "O167": [0.14, -0.89, 2.55], "O183": [-0.4, 2.64, 0.58], "O185": [1.92, 1.3, 1.65], "Ge95": [-0.37, -1.45, -2.59], "O164": [1.2, -2.66, 0.71], "Ge119": [-0.12, -2.45, 1.88], "O144": [-1.68, -2.56, 1.1], "O170": [-1.45, -2.62, -1.83], "Ge85": [1.21, -2.74, -3.89], "O165": [3.86, -2.56, -2.04]}, "end, those over 0.1 Å from the start": {"H197": [-1.26, 0.2, 0.83], "N194": [0.53, -0.5, -1.05], "Ge121": [-0.01, 0.94, 1.25], "H196": [1.11, -1.17, -0.55], "H195": [1.12, 0.25, -1.38], "O167": [0.14, -0.86, 2.49], "O183": [-0.22, 2.49, 0.4], "O185": [1.77, 0.88, 1.38], "Ge95": [-0.32, -1.35, -2.46], "O164": [1.17, -2.68, 0.66], "Ge119": [-0.13, -2.45, 1.84], "O150": [2.37, 1.84, -1.11], "O186": [-0.32, 1.43, 3.07], "Ge97": [-1.32, 3.07, -0.84], "Ge122": [3.05, 1.64, 0.48], "Ge85": [1.21, -2.66, -3.83], "O165": [3.92, -2.59, -2.03]}}, "other_routes_in_r²SCAN": ["Its top lies 0.88 eV over the given one's, and in it Ge85–Ge95 also breaks, Ge95–Ge121 doesn't change as named and Ge95–N194 also forms."], "run_times": ["r²SCAN relaxation in our DFT code (193 atoms): 119 s on 16 vCPUs (AMD EPYC).", "r²SCAN single point with a search for lower states in our DFT code, 5 runs (192 to 196 atoms): 159 to 228 s each on 16 vCPUs (AMD EPYC, Intel Xeon).", "sketches of the reaction's routes from a model of springs: 4 s on 2 vCPUs (AMD EPYC).", "searches for saddles and their ends with a learned potential, and not DFT (196 atoms): 56 s on one shared H100.", "r²SCAN single point in our DFT code, 6 runs (196 atoms): 53 to 201 s each on 16 vCPUs (AMD EPYC, Intel Xeon, Intel Xeon 6975P-C).", "r²SCAN relaxation of a reaction's end in our DFT code, 13 runs (192 to 196 atoms): 179 to 454 s each on 16 vCPUs (AMD EPYC, Intel Xeon).", "search of the reaction's routes with the learned potential PET-MAD (196 atoms): 534 s on 16 vCPUs (Intel Xeon).", "r²SCAN elastic band in our DFT code, 2 runs (196 atoms): 725 to 1,176 s each on 32 vCPUs (AMD EPYC).", "HSE06 relaxation in our DFT code (193 atoms): 317 s on 32 vCPUs (AMD EPYC).", "HSE06 single point with a search for lower states in our DFT code (193 atoms): 48 s on one H200.", "HSE06 relaxation of a reaction's end in our DFT code, 2 runs (196 atoms): 463 to 556 s each on 32 vCPUs (Intel Xeon).", "HSE06 elastic band in our DFT code (196 atoms): 7,644 s on 32 vCPUs (Intel Xeon).", "HSE06 single point with a search for lower states in our DFT code, 3 runs (196 atoms): 898 to 1,510 s each on 32 vCPUs (AMD EPYC, Intel Xeon).", "HSE06 relaxation of a reaction's end in our DFT code (192 atoms): 19 s on one H100.", "HSE06 single point with a search for lower states in our DFT code (192 atoms): 43 s on one H100.", "HISS single point with a search for lower states in our DFT code, 3 runs (196 atoms): 758 to 2,147 s each on 32 vCPUs (AMD EPYC, Intel Xeon).", "HISS single point with a search for lower states in our DFT code (193 atoms): 60 s on one H200.", "HISS single point with a search for lower states in our DFT code (192 atoms): 57 s on one H100.", "RPBE single point with a search for lower states in our DFT code, 5 runs (192 to 196 atoms): 122 to 415 s each on 16 vCPUs (AMD EPYC, Intel Xeon).", "r²SCAN+rVV10 single point with a search for lower states in our DFT code, 5 runs (192 to 196 atoms): 217 to 475 s each on 16 vCPUs (AMD EPYC, Intel Xeon).", "r²SCAN displacements of hydrogen in our DFT code, 3 runs (196 atoms): 238 to 494 s each on 16 vCPUs (AMD EPYC, Intel Xeon)."]}